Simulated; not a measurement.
{"formula": "MnCrVO4", "space_group": "Imma", "property": "band gap", "method": {"name": "HSE06, without phonons or spin–orbit coupling", "program": "dft", "known_error": "In our tests on 44 magnetic insulators of 3d metals, HSE06 missed the measured gap, mostly an edge of absorption, by 0.7 eV on average, and was usually too wide."}, "notes": ["The least direct gap is taken within one spin.", "Excitations within a partly filled d shell can absorb light far below this gap.", "Coordinates of k are in the reciprocal axes of the conventional cell.", "The remaining notes are on the crystal's structure and ground state.", "r²SCAN+U can choose the wrong magnetic order, or give one to a crystal that really has none."], "caution": "The crystal's structure or ground state is in some doubt; see the notes after the results.", "structure": {"cell": {"a": 5.98, "b": 6.005, "c": 8.527}, "sites": [["Mn", "4e", 0, 0.25, 0.6256], ["Cr", "4a", 0, 0, 0], ["V", "4c", 0.25, 0.25, 0.25], ["O", "8h", 0, 0.0254, 0.235], ["O", "8i", 0.2211, 0.25, 0.0106]], "relaxed_in": "r²SCAN+U (U = 1.7 eV on Mn, 1 eV on Cr and 1 eV on V)", "starting_structure": "a guess, made by putting other elements into another crystal's structure, and relaxing or resizing it with learned potentials"}, "values": {"band_gap_eV": 2.64, "gap_type": "indirect", "valence_top_at": "zone-boundary point k = (0, 0, 1)", "conduction_bottom_at": "Γ", "least_direct_gap_eV": 2.9, "least_direct_gap_at": "zone-boundary point k = (0, 0, 1)", "sizes_of_the_largest_moments_within_atomic_spheres_μB": {"Mn": 4.05, "Cr": 2.47, "V": 1.54}}, "ground_state": {"method": "r²SCAN+U", "program": "dft", "energy_above_hull_meV_per_atom": 5, "band_gap_eV": 1.17, "magnetic_order": "ferrimagnetic", "kind_of_order_is_decided_in_this_method": false}, "notes_on_the_results": {"notes": ["Both edges belong to the minority spin.", "The remaining notes are on the crystal's structure and ground state.", "The magnetic order is undecided, since the lowest states are too close to rank with confidence."]}, "run_times": {"this_property": ["HSE06 single point with band energies (14 atoms, 48 k-points, bands at 3 k-points, spin-polarised): 79 s on 16 vCPUs (AMD EPYC)."]}}